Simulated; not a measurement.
{"formula": "Zn2AuGaTe4", "space_group": "I-42m", "property": "piezoelectric response", "method": {"name": "r²SCAN+rVV10, from the Berry phases and stresses of strained cells, the Born charges and the vibrations at Γ, at 0 K, with the response to a field in r²SCAN", "program": "dft", "known_error": "In our tests of r²SCAN on three crystals like wurtzite, d₃₃ was 2 to 20% from the measured one, and a soft crystal's coefficients, or those whose electrons' and atoms' parts largely cancel, can be much further off."}, "notes": ["The coefficients are the independent ones of one domain, in Voigt's notation, with x along a and y in the plane of a and b. e is for a held strain, and d for a free crystal. Both change sign in the inverted crystal.", "The values leave out spin–orbit coupling.", "The remaining notes are on the crystal's structure and ground state.", "Without spin–orbit coupling, a narrow gap in r²SCAN+rVV10 of a compound of Sb, Te, Hg or Tl can be too wide as well as too narrow.", "With spin–orbit coupling a gap in r²SCAN+rVV10 is usually too narrow, so it needn't be nearer the real one than the gap without."], "caution": "Some of these results are doubtful; see the notes after them.", "values": {"largest_longitudinal_e_C_per_m2": 0.04, "largest_longitudinal_d_pC_per_N": 0.6, "largest_shear_d_pC_per_N": 2.3, "size_of_hydrostatic_d_pC_per_N": 0.0, "largest_longitudinal_g_mV_m_per_N": 4.9, "largest_thickness_coupling_k2_percent": 0.0, "largest_shear_thickness_coupling_k2_percent": 0.0, "largest_clamped_film_e31f_C_per_m2": 0.07, "largest_harvesting_figure_GPa": 0.05, "e_C_per_m2": {"e14": -0.01, "e36": -0.07}, "d_pC_per_N": {"d14": -0.3, "d36": -2.3}, "elastic_constants_GPa": {"C11": 75.0, "C12": 45.4, "C13": 45.2, "C33": 72.7, "C44": 31.0, "C66": 32.2}}, "structure": {"cell": {"a": 6.161, "c": 12.129}, "sites": [["Au", "2a", 0, 0, 0], ["Zn", "4d", 0, 0.5, 0.25], ["Ga", "2b", 0, 0, 0.5], ["Te", "8i", 0.2562, 0.2562, 0.1274]], "relaxed_in": "r²SCAN+rVV10", "starting_structure": "a guess, made by putting other elements into a known structure and scaling its cell"}, "ground_state": {"method": "r²SCAN+rVV10", "program": "dft", "energy_above_hull_meV_per_atom": 32, "magnetic_order": "none"}, "notes_on_the_results": {"notes": ["The longitudinal e is largest in size along (x, y, z) = (0.58, 0.58, 0.58), at −0.04 C/m². Of that, −0.81 comes from the electrons with the atoms held, and +0.77 from the atoms' shifts.", "A plate's most nearly longitudinal thickness vibration has a coupling k² of under 0.1%, however the plate is cut. A shear thickness vibration's k² is under 0.1% in any cut.", "In a film that its substrate holds in the plane, the transverse coefficient e₃₁,f, which is the charge on its faces for a stretch in the plane, is up to 0.07 C/m² in size, with the film's normal along c. With that normal, e₃₁,f is −0.07 C/m² for a stretch along (x, y, z) = (0.71, 0.71, 0.00), against +0.07 for one across that. Of the −0.07, −0.73 comes from the electrons with the atoms held, and +0.66 from the atoms' shifts, to which the vibration at 176 cm⁻¹ (80% Zn and 20% Te, by kinetic energy) gives +0.36. The harvesting figure e₃₁,f²/ε is under 0.1 GPa.", "In size, the largest longitudinal d is 0.6 pC/N, along (x, y, z) = (0.58, 0.58, 0.58). The largest voltage coefficient g of a plate with electrodes on its faces, which is d over the free crystal's permittivity, both along its normal, is 4.9 mV m/N, along (x, y, z) = (0.58, 0.58, 0.58). The largest shear coefficient of any cut is 2.3 pC/N in size, with the field along c, and the shear in the plane normal to the field. The crystal isn't polar, so an equal pressure on all sides gives no polarisation.", "No total e here reaches 0.1 C/m², and two programs' values can differ by 0.02 C/m², so e and the figures that follow from it are rough."]}, "run_times": {"this_property": ["r²SCAN+rVV10 finite-difference Γ-point phonons with their ground state (8 atoms, 5×5×5 k-mesh): 56 s on 16 vCPUs (AMD EPYC).", "r²SCAN DFPT permittivity and Born charges with their ground state (8 atoms, 5×5×5 k-mesh, 7×7×7 k-mesh for the density and further k-points of its own for the field's response): 95 s on 16 vCPUs (AMD EPYC).", "r²SCAN+rVV10 single point with Berry-phase polarisation (8 atoms, 8×8×8 k-mesh): 36 s on 4 vCPUs (AMD EPYC).", "r²SCAN+rVV10 single point with Berry-phase polarisation, 4 runs (8 atoms, 8×8×8 k-mesh): 16 to 31 s each on 16 vCPUs (AMD EPYC), summing to 86 s.", "Together these used 66 vCPU-minutes."]}}